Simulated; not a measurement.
{"formula": "K2NaOCl", "space_group": "Amm2", "property": "orbital make-up of the electronic states", "method": {"name": "r²SCAN+rVV10, with Löwdin's projections of the states", "program": "our DFT code", "known_error": "In our tests on 61 crystals, our DFT code and VASP agreed within 0.05 eV on a centre and 1 point on a share nine times in ten, but another choice of orbitals often changes a share by 10 to 60% of itself, and typically moves a centre by 0.1 eV, or by 0.3 for an early metal's d and 0.7 for a metal's p."}, "notes": ["Our DFT code projects the states on free atoms' orbitals, made orthogonal by Löwdin's method, and our own script averages over energy, so counts and shares are approximate.", "A shell's centre is the mean energy of the middle 80% of its filled states, over all its element's atoms, and its marks are the means around their 10% and 90% points. Its count includes its share of the bonds, so a formally empty shell has one too.", "What a shell has below the lowest energy that is counted, as in the 2s bands of N, O and F, is left out, so its count can be short.", "Energies are from the valence-band top, and states are counted down to −12 eV, or −17 for K 3p. A shell may have gaps between its marks, so its centre is a mean and needn't be a level. Weight in a distant band can pull a mark far out, and the centre too.", "The shares of the highest filled and the lowest empty state are means over any states that are degenerate with them. Those within 0.3 eV can differ, since a flatter band nearby can outweigh that state.", "The remaining notes are on the crystal's structure and ground state.", "The gap in r²SCAN+rVV10 is typically 20 to 30% too narrow, by our tests."], "caution": "Some of these results are doubtful; see the notes after them.", "values": {"filled_shells": {"K 3p": {"electrons_per_atom": 6.0, "centre_eV": -13.49, "lower_mark_eV": -13.7, "upper_mark_eV": -13.0}, "O 2p": {"electrons_per_atom": 5.4, "centre_eV": -0.54, "lower_mark_eV": -1.0, "upper_mark_eV": -0.1}, "Cl 3p": {"electrons_per_atom": 5.7, "centre_eV": -3.8, "lower_mark_eV": -4.0, "upper_mark_eV": -3.6}}, "shares_within_0.3_eV_of_the_valence_band_top_percent": {"O 2p": 93, "the rest": 7}, "shares_within_0.3_eV_of_the_conduction_band_bottom_percent": {"O 2p": 2, "Cl 3p": 1, "the rest": 97}, "shares_of_the_highest_filled_state_percent": {"O 2p": 94, "the rest": 5}, "shares_of_the_lowest_empty_state_percent": {"the rest": 100}}, "structure": {"cell": {"a": 4.36, "b": 7.349, "c": 7.348}, "sites": [["K", "4d", 0, 0.2491, 0], ["Na", "2b", 0.5, 0, 0.2534], ["O", "2a", 0, 0, 0.2507], ["Cl", "2b", 0.5, 0, 0.7482]], "relaxed_in": "r²SCAN+rVV10", "starting_structure": "a calculated one, made by putting other elements into a structure from the Materials Project or the Crystallography Open Database and relaxing it with the learned potential PET-OMat"}, "ground_state": {"method": "r²SCAN+rVV10", "program": "our DFT code", "energy_above_hull_meV_per_atom": 61, "magnetic_order": "none"}, "notes_on_the_results": {"notes": ["The highest energy at which K 3p holds most of the states is −12.74 eV, and the next band begins 8.55 eV above that.", "The rest of the states lies in shells that aren't named, such as most elements' outer s, or in no orbital, as between the atoms. At the conduction-band bottom it is so large that the named shells are a poor description. Most metals' empty p shells aren't projected on, so their neighbours' counts and shares take in part of that weight.", "The remaining notes are on the crystal's structure and ground state.", "The crystal's structure is within 0.1 Å of space group P4/mmm."]}, "run_times": {"this_property": ["Our DFT code, r²SCAN+rVV10 single point with density of states (5 atoms, 150 k-points, 1,573-point k-mesh for the density of states): 15 s on 16 vCPUs (Intel Xeon)."]}}